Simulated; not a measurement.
{"formula": "Gd2Ni2In", "space_group": "Cmmm", "property": "Bader charges", "method": {"name": "r²SCAN, with Bader's analysis of the density", "program": "our DFT code", "known_error": "In our tests on over 100 crystals, our DFT code's and VASP's mean charges of an element differed by 0.01 e in the median, and by about 0.3 e at most, in perchlorates, where our DFT code's match a calculation with all the electrons."}, "notes": ["A Bader charge is not an oxidation state: in a salt it's usually smaller, and in an alloy it also counts how the atoms share the space.", "Our own script averages the atoms' charges, and gives any maximum of the density on a bond between two like atoms of a non-metal or metalloid to those atoms.", "Electrons between the atoms, as in an electride, count as an atom's unless the density has a maximum there.", "The remaining notes are on the crystal's structure and ground state.", "r²SCAN can choose the wrong magnetic order in a metal."], "caution": "The crystal's structure or ground state is in some doubt; see the notes after the results.", "values": {"mean_charges_e": {"Gd": 1.39, "Ni": -0.97, "In": -0.83}, "mean_basin_volumes_Å3": {"Gd": 18.5, "Ni": 18.2, "In": 30.2}}, "structure": {"cell": {"a": 3.902, "b": 14.232, "c": 3.727}, "sites": [["Gd", "4i", 0, 0.1375, 0], ["Ni", "4j", 0, 0.3004, 0.5], ["In", "2c", 0.5, 0, 0.5]], "relaxed_in": "r²SCAN", "starting_structure": "a calculated one from the Materials Project"}, "ground_state": {"method": "r²SCAN", "program": "our DFT code", "energy_above_hull_meV_per_atom": 0, "magnetic_order": "antiferromagnetic"}, "notes_on_the_results": {"notes": ["The remaining notes are on the crystal's structure and ground state.", "Learned potentials relaxed some other structures of this formula and put them higher, and DFT didn't calculate them, so one may still be lower."]}, "run_times": {"this_property": ["Our DFT code, r²SCAN single point with Bader charges (10 atoms, 480 k-points, spin-polarised): 38 s on 16 vCPUs (AMD EPYC)."]}}